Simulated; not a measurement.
{"formula": "Mg5Se4S", "space_group": "Immm", "property": "point defect", "of": {"defect": "S on Se's site", "site": ["Se", "4j", 0.5, 0, 0.0991]}, "method": {"name": "HSE06 supercell at one k-point, with the atoms held where r²SCAN left them after a search in PBEsol, and corrected for its size", "program": "VASP 6.6.1, with our DFT code for the band gap and the permittivities, and pydefect 0.10.1 for the correction"}, "notes": ["VASP then ran HSE06 on one of the defect's structures and on the perfect cell, with the atoms held. Those are the states that were stable in r²SCAN or might become so, and the hybrid hasn't tested any other charge. The valence-band top is the perfect cell's highest level, moved by r²SCAN's step from its k-point to the true top, and the gap of 2.7 eV is HSE06's by our DFT code.", "An electron that might trap itself beside it wasn't sought. Only the nearest neighbours are listed, so longer bonds may be left out.", "The remaining notes are on the crystal's structure and ground state.", "The gap in r²SCAN is typically 20 to 30% too narrow, by our tests."], "caution": "Some of these results are doubtful; see the notes after them.", "values": {"host_band_gap_eV": 2.69, "stable_charges": [0], "transition_levels": []}, "structure": {"cell": {"a": 3.83, "b": 5.422, "c": 19.167}, "sites": [["Mg", "2a", 0, 0, 0], ["Mg", "4i", 0, 0, 0.2016], ["Mg", "4i", 0, 0, 0.4055], ["Se", "4j", 0.5, 0, 0.0991], ["Se", "4j", 0.5, 0, 0.302], ["S", "2d", 0.5, 0, 0.5]], "relaxed_in": "r²SCAN", "starting_structure": "a calculated one from the Alexandria database"}, "ground_state": {"method": "r²SCAN", "program": "our DFT code", "energy_above_hull_meV_per_atom": 17, "magnetic_order": "none"}, "notes_on_the_results": {"notes": ["Charges from +2 to −2 were calculated, in a supercell of 60 atoms whose images lie 11.5 Å apart. There, at one mean-value k-point, away from Γ, VASP relaxed 17 defect structures with PBEsol, and then, with r²SCAN, the best at each charge that the defect held. A relaxation stops, often at its first step in the second functional, once it is predicted to gain under 4 meV more in the first or 8 meV in the second, and that gain is counted. One that runs out of steps may have up to 50 meV left. The size correction (after Kumagai and Oba) uses a static permittivity of 16.7 to 18.6 by axis. Of two sites it is on the one that is lowest at a charge of 0, by 0.02 eV in PBEsol. Its other charges were started only there, and on another site its levels may differ.", "The defect is neutral at every Fermi level, with no level found in the gap. No positive state was found to be stable in the gap. No negative state was found to be stable in the gap.", "Counting from the valence-band top, the study from r²SCAN's energies, in the same gap, has no level in the gap.", "At a charge of 0, it has 6 Mg at 2.62 to 2.68 Å, where Se had 6 Mg at 2.70 to 2.74 Å.", "HSE06 often makes so wide a gap too narrow, by a few tenths of an eV or, in the widest, by over 2 eV, so levels may lie further from one edge or both than is given, and one just inside the true gap may be missed."], "on_the_method": {"known_error": "This sort of defect wasn't checked systematically, but donors' levels deeper than 0.1 eV were 0.3 eV from measured ones on average, and anion vacancies' 0.5 eV."}}, "run_times": {"this_property": ["Our DFT code, r²SCAN single point (10 atoms, 48 k-points): 8 s on 4 vCPUs (AMD EPYC).", "Our DFT code, HSE06 single point with band energies (10 atoms, 64 k-points, bands at 1 k-point): 61 s on 16 vCPUs (AMD EPYC).", "Our DFT code, r²SCAN single point with band energies (10 atoms, 144 k-points, bands at 4 k-points): 11 s on 4 vCPUs (AMD EPYC).", "Our DFT code, r²SCAN DFPT Γ-point phonons, permittivity and Born charges with their ground state (10 atoms, 80 k-points, further k-points of its own for the field's response): 34 s on 16 vCPUs (AMD EPYC).", "pydefect, finite-size charge corrections, 16 runs: 2 to 4 s each on 4 vCPUs (AMD EPYC), summing to 39 s.", "Its runs, timed or not, include those on the perfect crystal, and the semilocal search for the defect's structures."]}}